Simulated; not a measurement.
{"formula": "Sr2CaZn3Sn4", "space_group": "P-4m2", "property": "Mössbauer parameters", "of": {"nucleus": "119Sn"}, "method": {"name": "r²SCAN", "program": "dft", "known_error": "In our tests its isomer shifts missed 27 measured ones by 0.12 mm/s on average, and its splittings were typically a quarter off, and too large for tin(II)."}, "notes": ["The parameters are for atoms at rest. Velocities are for the γ ray of 23.87 keV. The splitting has the sign of eQVzz, for the excited level's tabulated quadrupole moment Q of −132 mb (Stone, IAEA, INDC(NDS)-0833, 2021). A site's number counts its element's sites in the structure's order.", "The isomer shift is against CaSnO₃ or SnO₂, from the density at the nucleus by a straight line that is fitted to the measured shifts of 27 sites. How well it ranks similar crystals hasn't been tested.", "Spin–orbit coupling is left out, which can move the gradients at and beside Sn. In our tests it moved some heavy elements' by next to nothing, and Bi's in Bi₂Se₃ by over half."], "structure": {"cell": {"a": 4.712, "c": 12.029}, "sites": [["Sr", "2g", 0, 0.5, 0.2649], ["Ca", "1a", 0, 0, 0], ["Zn", "1b", 0.5, 0.5, 0], ["Zn", "2g", 0, 0.5, 0.6298], ["Sn", "1c", 0.5, 0.5, 0.5], ["Sn", "1d", 0, 0, 0.5], ["Sn", "2g", 0, 0.5, 0.8472]], "relaxed_in": "r²SCAN", "starting_structure": "a calculated one from the Alexandria database"}, "values": {"sites": {"Sn1": {"isomer_shift_mm_per_s": 2.27, "quadrupole_splitting_mm_per_s": 1.38, "Vzz_1e21_V_per_m2": -16.7, "asymmetry": 0, "Vzz_axis": "along c"}, "Sn2": {"isomer_shift_mm_per_s": 2.34, "quadrupole_splitting_mm_per_s": 1.67, "Vzz_1e21_V_per_m2": -20.2, "asymmetry": 0, "Vzz_axis": "along c"}, "Sn3": {"isomer_shift_mm_per_s": 1.88, "quadrupole_splitting_mm_per_s": 1.62, "Vzz_1e21_V_per_m2": -19.0, "asymmetry": 0.39, "Vzz_axis": "at right angles to c"}}, "mean_isomer_shift_mm_per_s": 2.09}, "ground_state": {"method": "r²SCAN", "program": "dft", "energy_above_hull_meV_per_atom": 99, "magnetic_order": "none"}, "notes_on_the_results": {"notes": ["By Löwdin's projections, Sn1's valence shell holds 1.59 s and 3.12 p electrons, of which the p orbital along the axis of Vzz holds 1.25 electrons, and the two across it 0.94 each on average; Sn2's valence shell holds 1.60 s and 3.08 p electrons, of which the p orbital along the axis of Vzz holds 1.25 electrons, and the two across it 0.91 each on average; Sn3's valence shell holds 1.46 s and 3.64 p electrons, of which the p orbital along the axis of Vzz holds 1.30 electrons, and the two across it 1.17 each on average. These counts move charge from anions to cations, so they compare only between sites with like neighbours, and to about 0.03 electron. In our tests such counts followed large changes of a gradient, but not always those of about 10%. In a few test crystals an s electron was worth about +3.6 mm/s of shift, and a p electron −0.4."]}, "run_times": {"this_property": ["r²SCAN single point with electric field gradients, 2 runs (10 atoms): 19 s (726 k-points) and 24 s (1,568 k-points) on 16 vCPUs (AMD EPYC).", "r²SCAN single point (10 atoms, 324 k-points): 42 s on 4 vCPUs (AMD EPYC).", "Together these used 14 vCPU-minutes."]}}